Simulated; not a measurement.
{"formula": "HfZr3Zn2", "space_group": "P4/mmm", "property": "optical response and colour of a metal", "method": {"name": "r²SCAN", "program": "dft", "known_error": "In our tests on 21 metals, its reflectance near 633 nm missed the measured one by 4 percentage points in the median, but by 19 to 28 in copper, TiN and AuAl₂, and in an earlier test by 38 in VN."}, "notes": ["The spectrum is that of independent particles, without local fields or spin–orbit coupling. The free electrons' damping isn't calculated, but taken as 0.1 eV. The transitions between bands are smeared by 0.1 eV, and their lifetimes, which would smooth peaks and dips, are left out.", "A reflectance is a flat surface's at normal incidence, and the colour is that of its mirror reflection in daylight. They and ε are means over polarisations. The film is free-standing and has that mean ε, and the sunlight is AM1.5G. The sphere is far smaller than the wavelength, and a value for a range is a mean over photon energy.", "The lowest plasmon is taken as the first energy at which ε₁ rises through zero with an ε₂ under 2, or under 5 if that zero is sharp. The strongest peak of energy loss can lie far higher. Over 8 eV ε₁ often grazes zero, so the plasmon can be many eV wide, and another zero could have counted. Its energy hasn't been tested against measurement."], "values": {"unscreened_plasma_energy_of_free_electrons_eV": 3.35, "least_unscreened_plasma_energy_over_polarisations_eV": 1.89, "polarisation_of_plasmon_and_onset": "across c", "lowest_plasmon_eV": 15.9, "interband_onset_eV": null, "reflectance_percent": {"450 nm": 50, "550 nm": 54, "633 nm": 59, "650 nm": 59}, "permittivity_at_633_nm": {"ε1": -3.9, "ε2": 21}, "interband_ε2": {"0.5 eV": 56, "0.75 eV": 42, "1 eV": 39, "1.25 eV": 37, "1.5 eV": 30, "2 eV": 20, "3 eV": 15, "5 eV": 8.7}, "plasmonic_quality_−ε1/ε2_at_633_nm": 0.19, "colour_CIELAB": {"L*": 79, "a*": 2, "b*": 4, "C*": 5}, "sunlight_absorbed_by_an_opaque_piece_percent": 41, "daylight_through_a_10_nm_film_percent": 25, "width_of_hyperbolic_range_eV": 0.0, "absorption_of_a_small_sphere_in_water_um2_per_um3": {"400 to 700 nm": 16, "700 to 1350 nm": 4.5}, "mean_interband_ε2_from_800_to_2500_nm": 39}, "structure": {"cell": {"a": 3.213, "c": 11.616}, "sites": [["Hf", "1a", 0, 0, 0], ["Zr", "1d", 0.5, 0.5, 0.5], ["Zr", "2h", 0.5, 0.5, 0.1877], ["Zn", "2g", 0, 0, 0.3462]], "relaxed_in": "r²SCAN", "starting_structure": "a calculated one from the Alexandria database"}, "ground_state": {"method": "r²SCAN", "program": "dft", "energy_above_hull_meV_per_atom": 28, "magnetic_order": "none"}, "notes_on_the_results": {"notes": ["The free electrons' plasma energy is 3.35 eV (3.9 across c and 1.9 along c). The plasmon is given for light polarised across c, where the crystal conducts best. That polarisation's ε₁ first rises through zero at 0.87 eV, but with an ε₂ of 34 that is too damped to count as a plasmon. The lowest zero that is sharp, or has little loss, is the plasmon at 15.90 eV.", "For light polarised across c, the ε₂ of the transitions between bands is already over 1 at 0.3 eV, the lowest energy that is looked at, so no onset is given. A clear window, in which it stays under 1 just above the plasmon, is looked for only where the plasmon lies under 5 eV.", "At 633 nm, by axis, ε is −0.45 + 22i across c and −11 + 19i along c. Depending on the polarisation, it reflects 56% across c and 66% along c, a contrast of 10 points.", "The absorption of a small sphere of it in water has no strong, clear peak between 0.5 and 5 eV, but rises to 59 μm² per μm³ by 5 eV. The sphere's plasmon needs ε₁ near −3.5 and a small ε₂.", "From 2.80 eV to 3.71 eV, ε₁ is negative for one polarisation and positive for another, and that is the widest of several such stretches. But to count as hyperbolic it has to be larger in size than ε₂ in both, and no such range is 0.05 eV wide. Within that stretch it comes nearest at 3.48 eV, where ε is −3.8 + 12i across c and 1.8 + 11i along c."]}, "run_times": {"this_property": ["r²SCAN single point with independent-particle optics (6 atoms, 484 k-points, 242-point k-mesh for the optics, 99 bands, k·p interpolation between the k-points): 52 s on 4 vCPUs (AMD EPYC)."]}}